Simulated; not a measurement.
{"formula": "La2W2O9", "space_group": "P-1", "property": "point defect", "of": {"defect": "V on W's site", "site": ["W", "2i", 0.3435, 0.3543, 0.7971]}, "method": {"name": "DD-RSH-CAM supercell at one k-point, with the atoms held where r²SCAN left them after a search in PBEsol, and corrected for its size", "program": "Our DFT code for the hybrid's energies, with VASP 6.6.1 for the search and the defect's orbitals, our DFT code for the band gap and the permittivities, and pydefect 0.10.1 for the correction", "known_error": "Only four levels of V to Ni in semiconductors were checked, which were 0.5 eV from measured ones on average and up to 1.2. Those checks against measurement, and any on this hybrid's levels in the notes, took its energies from VASP, and weren't repeated with our DFT code's, which are used here."}, "notes": ["Where V has a partly filled d or f shell, its levels are less sure, since its structures and spins are r²SCAN's, and a hybrid too can misplace such a shell.", "This V has no valence electron left to give once the defect's charge is −1, so at +1 the further holes are on the host's atoms, some of which may have formed a new bond. Only the nearest neighbours are listed, so longer bonds may be left out.", "The remaining notes are on the crystal's structure and ground state.", "In a wide-gap oxide of Ti, V, Nb, Ta, Mo or W, the gap in r²SCAN is typically 0 to 15% below the measured edge of absorption, by our tests."], "caution": "Some of these results are doubtful; see the notes after them.", "structure": {"cell": {"a": 7.048, "b": 7.292, "c": 7.304, "alpha": 70.42, "beta": 83.41, "gamma": 84.98}, "sites": [["La", "2i", 0.124, 0.4123, 0.2708], ["La", "2i", 0.3427, 0.8486, 0.742], ["W", "2i", 0.2219, 0.9385, 0.2711], ["W", "2i", 0.3435, 0.3543, 0.7971], ["O", "2i", 0.0091, 0.0955, 0.2288], ["O", "2i", 0.1581, 0.7459, 0.4909], ["O", "2i", 0.1545, 0.354, 0.65], ["O", "2i", 0.1818, 0.5282, 0.9038], ["O", "2i", 0.2275, 0.8181, 0.0887], ["O", "2i", 0.3127, 0.0899, 0.4166], ["O", "2i", 0.3564, 0.1973, 0.0544], ["O", "2i", 0.4786, 0.4649, 0.292], ["O", "2i", 0.4873, 0.1542, 0.7233]], "relaxed_in": "r²SCAN", "starting_structure": "a measured one from the Crystallography Open Database"}, "values": {"host_band_gap_eV": 5.59, "stable_charges": [1, -1, -2], "transition_levels": [{"charges": "+1/-1", "above_valence_band_eV": 2.51, "below_conduction_band_eV": 3.09}, {"charges": "-1/-2", "above_valence_band_eV": 3.45, "below_conduction_band_eV": 2.14}]}, "ground_state": {"method": "r²SCAN", "program": "our DFT code", "energy_above_hull_meV_per_atom": 0, "magnetic_order": "none"}, "notes_on_the_results": {"notes": ["Charges from +1 to −2 were calculated, in a supercell of 78 atoms whose images lie 9.7 Å apart. There, at one mean-value k-point, away from Γ, VASP relaxed 14 defect structures with PBEsol, and then, with r²SCAN, the best at each charge that the defect held. A relaxation stops, often at its first step in the second functional, once it is predicted to gain under 4 meV more in the first or 8 meV in the second, and that gain is counted. One that runs out of steps may have up to 50 meV left. The size correction (after Kumagai and Oba) uses a static permittivity of 15 to 39 by axis. Of two sites it is on the one that is lowest at a charge of −1, by 0.25 eV in PBEsol. Its other charges were started only there, and on another site its levels may differ.", "VASP then ran DD-RSH-CAM on four of the defect's structures and on the perfect cell, with the atoms held. Those are the states that were stable in r²SCAN or might become so, and the hybrid hasn't tested any other charge. The valence-band top is the perfect cell's highest level, moved by r²SCAN's step from its k-point to the true top, and the gap of 5.6 eV is DD-RSH-CAM's by our DFT code. These values leave out spin–orbit coupling, which narrows the ground state's gap by 0.02 eV. DD-RSH-CAM's share of exact exchange falls from 100% at short range to 22% at long range, which is the inverse of the crystal's electronic permittivity, and is half way between at 0.3 Å. Where a band edge is made of d levels whose shell isn't full, DD-RSH-CAM's gap can be far too wide: by 1 to 3 eV in the monoxides from MnO to NiO (Liu et al., 2020, J. Phys.: Condens. Matter 32, 015502). In our tests it is 0.7 eV too wide in TiO₂, whose shell is empty, and in LiCoO₂, whose cobalt has no moment, it is 6.5 eV where HSE06 gives 4.2. Our DFT code then ran each of VASP's DD-RSH-CAM supercells again, with its own PAW files, starting from VASP's spins, and sought no other spin. The hybrid's energies and forces, the potentials for its size corrections and the perfect cell's levels are all our DFT code's. VASP's runs give only the shapes and heights of the defect's orbitals, which decide whether a state counts, and the atoms' shares of the spin.", "As the Fermi level rises through the gap, the defect's charge goes from +1 to −1, then −2. (+1/−1) lies 2.51 eV above the valence-band top and 3.09 eV below the conduction-band bottom. It takes more than one electron at once (negative U), and there the charge 0 lies 0.24 eV higher. (−1/−2) lies 3.45 eV above the valence-band top and 2.14 eV below the conduction-band bottom.", "Counting from the valence-band top, the study from r²SCAN's energies, in HSE06's gap of 4.5 eV, has (+1/−1) at 1.50 eV; (−1/−2) at 3.60 eV. That puts (+1/−1) 2.99 eV and (−1/−2) 0.89 eV below HSE06's conduction-band bottom. That study's figures are by VASP.", "At a charge of −1, it has 5 O at 1.73 to 1.93 Å, where W had 5 O at 1.81 to 1.93 Å. At a charge of −2, with one unpaired electron and 92% of the atoms' spin on one V, it has 5 O at 1.77 to 1.99 Å, where W had 5 O at 1.81 to 1.93 Å. At a charge of +1, it has 5 O at 1.70 to 1.97 Å, where W had 5 O at 1.81 to 1.93 Å, and lies 0.3 Å off the site.", "At a charge of +1, DD-RSH-CAM leaves a force of 1.5 eV/Å, net of any in the perfect cell, on an atom, so that state might gain up to some tenths of an eV by relaxing.", "Another form of this crystal is 4 meV per atom lower, so this one may be unstable to a distortion that this supercell can't hold."]}, "run_times": {"this_property": ["Our DFT code, r²SCAN DFPT permittivity and Born charges with their ground state (26 atoms, 36 k-points, further k-points of its own for the field's response): 4 s on one H100 GPU.", "Our DFT code, RPA@r²SCAN dielectric matrix at one q-point with its ground state (26 atoms, 2 k-points, 1,464 empty bands, 150 eV screening cutoff): 60 s on 16 vCPUs (AMD EPYC).", "Our DFT code, DD-RSH-CAM single point (26 atoms, 3×3×3 k-mesh): 2.7 min on 16 vCPUs (AMD EPYC).", "Our DFT code, DD-RSH-CAM's screened stand-in single point with band energies (26 atoms, 3×3×3 k-mesh, bands at 1 k-point): 3.4 min on 16 vCPUs (AMD EPYC).", "Our DFT code, r²SCAN single point (26 atoms, 36 k-points): 26 s on 4 vCPUs (Intel Xeon Platinum 8259CL).", "Our DFT code, HSE06 single point with band energies (26 atoms, 3×3×3 k-mesh, bands at 1 k-point): 2.2 min on 16 vCPUs (AMD EPYC).", "Our DFT code, r²SCAN single point with band energies (26 atoms, 60 k-points, bands at 4 k-points): 65 s on 4 vCPUs (Intel Xeon Platinum 8259CL).", "Our DFT code, r²SCAN DFPT Γ-point phonons, permittivity and Born charges with their ground state (26 atoms, 36 k-points, further k-points of its own for the field's response): 6 s on one H100 GPU.", "pydefect, finite-size charge corrections, 19 runs: 2 to 4 s each on 4 vCPUs, summing to 49 s.", "Our DFT code, DD-RSH-CAM single point of a supercell, 5 runs (78 atoms, 1 k-point): from 6.9 min to 44 min (spin-polarised) on 4 vCPUs (Intel Xeon), summing to 86 min.", "Its runs, timed or not, include those on the perfect crystal, and the semilocal search for the defect's structures."]}}